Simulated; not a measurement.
{"formula": "Ba3SrMg2Si4O14", "space_group": "Cm", "property": "relaxed structure and formation energy", "method": {"name": "r²SCAN", "program": "dft", "known_error": "On oxides and halides in our tests, it missed measured formation enthalpies by 0.07 eV per atom and volumes by 1% on average. Its competing phases and elements may have used any of our builds. Put on one zero, their energies agreed within 0.13 meV per atom in nine of ten, but about one magnetic run in fifty ended in another state."}, "notes": ["A learned potential took the relaxation's first steps, and DFT finished it. No distortion of lower symmetry was looked for, except any that an order of spins or orbitals brings, so the crystal may be unstable against one.", "The hull is built from a list of measured and predicted phases of these elements, in the same method. Most of those were relaxed by a learned potential and then loosely by DFT, which in a few left the potential's cell as it was.", "A label such as Ba1 counts that element's sites, in the structure's order.", "Our list of phases has no other structure of this formula, so none was compared.", "The relaxed crystal is itself among the listed phases, one from the Materials Project.", "The gap in r²SCAN is typically 20 to 30% too narrow, by our tests."], "structure": {"cell": {"a": 11.496, "b": 11.617, "c": 5.345, "beta": 90.53}, "sites": [["Ba", "2a", 0, 0, 0], ["Ba", "4b", 0.1613, 0.3345, 0.9776], ["Sr", "2a", 0.3289, 0, 0.9949], ["Mg", "4b", 0.413, 0.2492, 0.4835], ["Si", "2a", 0.5185, 0, 0.4359], ["Si", "2a", 0.7974, 0, 0.4444], ["Si", "4b", 0.1694, 0.1354, 0.5338], ["O", "2a", 0.1695, 0, 0.6394], ["O", "2a", 0.5114, 0, 0.7358], ["O", "2a", 0.6583, 0, 0.3515], ["O", "2a", 0.8015, 0, 0.7447], ["O", "4b", 0.0522, 0.191, 0.6547], ["O", "4b", 0.173, 0.1354, 0.2332], ["O", "4b", 0.2819, 0.191, 0.6767], ["O", "4b", 0.3521, 0.3863, 0.3103], ["O", "4b", 0.4649, 0.1132, 0.2949]], "relaxed_in": "r²SCAN", "before_relaxation": {"source": "a calculated one from the Materials Project", "space_group": "Cm", "cell": {"a": 11.594, "b": 11.778, "c": 5.417, "beta": 90.49}, "sites": [["Ba", "2a", 0, 0, 0], ["Ba", "4b", 0.1622, 0.3339, 0.9783], ["Sr", "2a", 0.331, 0, 0.9972], ["Mg", "4b", 0.4118, 0.2484, 0.4853], ["Si", "2a", 0.5188, 0, 0.438], ["Si", "2a", 0.7985, 0, 0.4436], ["Si", "4b", 0.1665, 0.1349, 0.5366], ["O", "2a", 0.1678, 0, 0.6428], ["O", "2a", 0.5119, 0, 0.7382], ["O", "2a", 0.6589, 0, 0.3509], ["O", "2a", 0.8021, 0, 0.7431], ["O", "4b", 0.0499, 0.191, 0.6604], ["O", "4b", 0.1685, 0.1353, 0.2362], ["O", "4b", 0.2801, 0.1899, 0.6762], ["O", "4b", 0.3535, 0.3863, 0.3106], ["O", "4b", 0.464, 0.1124, 0.2982]]}}, "values": {"formation_energy_eV_per_atom": -3.226, "energy_above_hull_meV_per_atom": 1, "cohesive_energy_eV_per_atom": 6.13, "band_gap_eV": 5.22, "gap_is_direct": false, "least_direct_gap_eV": 5.34, "density_g_per_cm3": 4.12, "volume_Å3_per_atom": 14.87, "magnetic_order": "none", "dimensions_of_bonding": 3, "is_polar": true, "nearest_neighbours_Å": {"Si–O": 1.6, "Mg–O": 1.95, "Sr–O": 2.52, "Ba–O": 2.65}, "neighbours": {"Ba1 and Ba2": "8 O at 2.65 to 2.95 Å", "Sr": "8 O at 2.52 to 2.84 Å", "Mg": "4 O (1 at 1.95, 1 at 1.96 and 2 at 1.97 Å) [MgO₄ tetrahedron, angles 103 to 121°]", "Si1, Si2 and Si3": "4 O at 1.60 to 1.67 Å [SiO₄ tetrahedron, angles 102 to 116°]", "O1": "2 Si at 1.67 Å (140° apart), 1 Sr at 2.63 Å and 1 Ba at 2.75 Å", "O2 and O6": "1 Si at 1.61 Å, 1 Sr at 2.52 to 2.71 Å and 2 Ba at 2.69 to 2.88 Å", "O3": "2 Si at 1.67 Å (147° apart) and 2 Ba at 2.77 Å", "O4": "1 Si at 1.60 Å and 3 Ba (1 at 2.65 and 2 at 2.81 Å)", "O5 and O8": "1 Si at 1.63 Å, 1 Mg at 1.96 to 1.97 Å and 2 Ba at 2.70 to 2.95 Å", "O7 and O9": "1 Si at 1.63 Å, 1 Mg at 1.95 to 1.97 Å, 1 Ba at 2.71 to 2.90 Å and 1 Sr at 2.59 to 2.84 Å"}, "shortest_distances_of_other_pairs_Å": {"Mg–Si": 3.11, "Si–Si": 3.14, "Sr–Si": 3.2, "Ba–Si": 3.32, "Ba–Sr": 3.78, "Ba–Ba": 3.84, "Ba–Mg": 3.99}, "lowest_mixture_of_other_formulas": [{"formula": "Ba2MgSi2O7", "space_group": "P-42_1m", "share_of_atoms": 0.75, "formation_energy_eV_per_atom": -3.221, "structure_is_from": "the Materials Project"}, {"formula": "Sr2MgSi2O7", "space_group": "P-42_1m", "share_of_atoms": 0.25, "formation_energy_eV_per_atom": -3.246, "structure_is_from": "the Materials Project"}], "energy_above_that_mixture_meV_per_atom": 1}, "notes_on_the_results": {"notes": ["Through its 8 O, Ba1 shares a face with 1 Sr, edges with 4 Ba and 3 Si, and corners with 4 Mg and 3 Si. Through its 8 O, Ba2 shares a face with 1 Ba, edges with 2 Ba, 2 Sr and 3 Si, and corners with 4 Mg and 3 Si. Through its 8 O, Sr shares a face with 1 Ba, edges with 4 Ba and 3 Si, and corners with 4 Mg and 3 Si. Through its 4 O, Mg shares corners with 6 Ba, 2 Sr and 4 Si. Through their 4 O, Si1 and Si3 each share edges with 2 Ba and 1 Sr, and corners with 2 Ba, 1 Sr, 2 Mg and 1 Si (Si–O–Si 140 to 147°). Through its 4 O, Si2 shares edges with 3 Ba, and corners with 3 Ba, 2 Mg and 1 Si (Si–O–Si 147°).", "The formation energy is relative to bcc Ba, fcc Sr (ferromagnetic in r²SCAN, unlike the real metal; the moments lower that metal by about 8 meV per Sr atom), hcp Mg, diamond Si and O₂ molecules.", "No moments survive from a start with parallel spins.", "The band gap is indirect, from a point near k = (0.33, 0, −0.5) to Γ. The least direct gap lies at Γ. Here k is in the reciprocal axes of the conventional cell."]}, "run_times": {"relaxation_and_ground_state": ["The learned potential PET-MAD, first guess at the structure, which DFT may not use (24 atoms): 26 s on 4 vCPUs (Intel Xeon).", "r²SCAN single point (24 atoms, 24 k-points, spin-polarised): 36 s on 4 vCPUs (AMD EPYC).", "r²SCAN single point (24 atoms, 135 k-points): 20 s on 16 vCPUs (AMD EPYC).", "r²SCAN relaxation (24 atoms, 24 k-points, 5 steps): 14 s on 16 vCPUs (AMD EPYC).", "r²SCAN single point with band energies (24 atoms, 24 k-points, bands at 65 k-points): 26 s on 16 vCPUs (AMD EPYC).", "r²SCAN single point with band energies (24 atoms, 24 k-points, bands at 15 k-points): 25 s on 4 vCPUs (AMD EPYC).", "Together these used 22 vCPU-minutes."]}}